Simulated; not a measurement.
{"property": "adsorption energy", "adsorbate": "NH3", "adsorbate_name": "ammonia", "adsorbate_formula": "H3N", "surface": "bare W(110)", "series": ["Adsorption of the hydrides of C, N, O and F on bare W(110), changing the element", "Adsorption of the hydrides of group 15 on bare W(110), changing the element", "Adsorption of ammonia and the methylamines on bare W(110), changing the number of methyl groups", "Adsorption of ammonia and the primary amines, RNH2, on bare W(110), changing the group R", "Adsorption of NHx on bare W(110), changing the number of H", "Adsorption of NH3 on the close-packed faces of bare metals, changing the metal", "Adsorption of NH3 on the metals, nitrides and oxides that meet in selective deposition, changing the surface"], "definition": "The energy of the slab with one adsorbate, less those of the relaxed clean slab and the free adsorbate, so that a negative one means binding. It has no zero-point, thermal or spin–orbit term.", "method": "Plane-wave PAW DFT, with a dipole correction and Gaussian smearing of 0.2 eV, extrapolated to none. r²SCAN+rVV10 relaxed the slabs at a cutoff of 570 eV with a Γ-centred 3×3 mesh. rev-vdW-DF2, vdW-DF2 and RPBE each relaxed the lowest structure and its references again, with no search of its own (so a looser form may be lower in it) and with the slab scaled to its own lattice, at 510 eV (570 for vdW-DF2). The free adsorbate is in a box, at Γ with 0.01 eV of smearing. The DFT code's cutoffs are the middle of a smooth edge, and its single points have its search for lower electronic states. The slab's runs have no spin.", "slab": "The slab was cut from the bulk crystal, with 4 atomic layers. The lowest 2 are held at the bulk's places. Its cell has 64 W, and one adsorbate on one side, which is 0.88 per nm².", "search": "The learned potential PET-MAD with D3 and another learned potential proposed poses from 208 starts and 52 further moves. DFT took a few steps in 3 trials, and went on to relax 1. The search was for the whole molecule, and didn't look for its reactions, whose products may lie much lower. Starts were put in contact, so a barrier may lie between the gas and a structure here.", "known_errors": "Against 16 measured energies of NH₃ and small organic molecules on Cu, Ag, Au and Pt, r²SCAN+rVV10 failed our check. It missed them by 0.22 eV on average (31% of their mean), always binding too strongly, and changes between like cases by 0.22 eV (42%). The other methods' errors in the energies were 11% in rev-vdW-DF2, 34% in vdW-DF2 and 55% in RPBE (4 cases). Against the RPA on its own structures, on Cu, Ru, Mo and TiN, r²SCAN+rVV10 bound molecules more strongly by 0.42 eV on average (44%, in 38 cases), and atoms and radicals by 0.45 eV (12%, in 17). rev-vdW-DF2 did so by 21% and 13%. In 70 random cases, two searches that were at least as thorough as this one differed by over 0.05 eV in five (by up to 1.2 eV, or about 50%), and in a sixth only one of them found a minimum with the molecule whole. So a lower structure is missed in a few per cent or more. In 25 cases, 1.3 to 2 times the area moved the energy by 0.02 eV on average (1%), and 0.19 at most. On ten metallic faces two more held layers moved CO's and O's energies by 0.06 eV on average (2%), and by 0.13 at most.", "adsorption_energy_eV": {"r²SCAN+rVV10": -1.34, "rev-vdW-DF2": -1.22, "vdW-DF2": -0.93, "RPBE": -0.78}, "agreement": "The 4 functionals agree on the sign. They span 0.56 eV, or 42% of r²SCAN+rVV10's value.", "log10_of_the_desorption_rate_per_s": {"about": "Only an estimate, which takes the binding energy for the barrier. Its prefactor of 1e15 per second is assumed, and could be off by two or three powers of ten. Each 0.1 eV of error in the energy is about another, and r²SCAN+rVV10 mostly binds too strongly, so the true rate is probably higher, and may lie outside the range. A reaction may come first.", "150 °C": {"r²SCAN+rVV10": -1, "range_over_the_functionals": [-1, 6]}, "300 °C": {"r²SCAN+rVV10": 3, "range_over_the_functionals": [3, 8]}}, "in_r²SCAN+rVV10": {"geometry": {"about": "A bond here is a distance within 0.4 Å of the sum of two covalent radii, or 0.3 Å with H.", "binding": "Its N is bonded to 1 W of the surface.", "bonds_to_the_surface": {"adsorbate N (which had bonds to 3 H) to surface W": {"ang": [2.27], "bond_index_ICOBI": [0.39]}}, "height_of_its_lowest_N_over_the_outermost_W_ang": 2.4, "its_most_changed_bonds_free_and_adsorbed_ang": {"N–H": [[1.013, 1.017], [1.013, 1.016], [1.013, 1.016]]}, "angles_free_and_adsorbed_deg": {"at its bonded N": [[106.4, 106.5, 106.5], [108.0, 108.1, 108.7]]}, "largest_move_in_the_slab_but_for_H_ang": {"W": 0.13}, "shortest_distance_to_its_periodic_images_ang": 9.31}, "parts_of_the_energy_eV": {"straining_the_slab": 0.12, "straining_the_adsorbate": 0.01, "joining_the_two_in_those_shapes": -1.47}, "rVV10's_term_within_the_whole_eV": -0.18, "bader_charges_e": {"net_on_the_adsorbate's_atoms": 0.07, "at_its_closest_bonds_before_and_after": {"adsorbate N (which had bonds to 3 H)": [-1.05, -1.15], "surface W": [-0.06, 0.24]}}, "dipole_of_the_free_adsorbate_debye": 1.5, "work_function_clean_and_covered_eV": [4.99, 4.2], "d_band_centre_of_the_clean_site_from_the_fermi_level_eV": {"W": 0.0}, "vibrations": {"about": "Harmonic and unscaled. The slab is fixed. Modes against the surface are rough, and those under 100 cm⁻¹ aren't listed.", "free_per_cm": [3594, 3594, 3467, 1668, 1667, 1039], "adsorbed_per_cm": [3540, 3529, 3409, 1626, 1621, 1206, 606, 575, 353, 132, 103], "change_of_zero_point_energy_on_adsorption_eV": 0.11}, "structure": {"about": "In Å, from the slab's nearest atom, with z along the outward normal.", "cell_ang": [[10.951, 0.0, 0.0], [-3.65, 10.325, 0.0], [0.0, 0.0, 24.0]], "adsorbate": ["N -0.02 0.01 2.27", "H 0.85 0.39 2.64", "H -0.78 0.59 2.61", "H -0.15 -0.92 2.64"], "nearest_atoms_of_the_slab": ["W 0.00 0.00 0.00", "W 2.75 0.01 -0.15", "W -0.91 2.60 -0.15", "W 0.91 -2.60 -0.15", "W -2.75 -0.01 -0.15", "W -1.83 -2.59 -0.14", "W 1.83 2.59 -0.14", "W -3.64 2.58 -0.13", "W -0.91 -1.29 -2.30", "W 0.92 1.29 -2.30"]}}, "as_the_other_functionals_relaxed_it": {"rev-vdW-DF2": {"lattice_longer_by_percent": 0.3, "bond_from_its_N_to_W_ang": 2.28}, "vdW-DF2": {"lattice_longer_by_percent": 2.7, "bond_from_its_N_to_W_ang": 2.37}, "RPBE": {"lattice_longer_by_percent": 1.1, "bond_from_its_N_to_W_ang": 2.33}}, "orbital_levels_from_the_vacuum_eV": {"about": "An empty level within 1.2 eV of the vacuum is left out.", "r²SCAN+rVV10": {"free_adsorbate": {"highest_filled": -6.49}}}, "runs_below": "They are those on the slab with its adsorbate, and any that ran out of memory. The references' had like inputs, and are left out with their warnings. The first steps were stopped after six on purpose, which the DFT code can call a failure.", "run_times": ["relaxations with a learned potential, and not DFT, 2 runs (68 atoms): 1 to 8 s each on one shared H100.", "anneals by molecular dynamics, and relaxations with a learned potential, and not DFT (68 atoms): 34 s on one shared H100.", "search for poses with the learned potential PET-MAD-S 1.6.0 and D3 (68 atoms): 590 s on 16 vCPUs (AMD EPYC).", "r²SCAN+rVV10 first steps from several poses in the DFT code (68 atoms): 681 s on 8 vCPUs (AMD EPYC).", "r²SCAN+rVV10 forces at displaced structures, for vibrations, in the DFT code (68 atoms): 2,001 s on 8 vCPUs (AMD EPYC).", "r²SCAN+rVV10 single point (68 atoms): 440 s on 8 vCPUs (AMD EPYC).", "rev-vdW-DF2 relaxation (68 atoms): 238 s on 8 vCPUs (AMD EPYC).", "rev-vdW-DF2 single point (68 atoms): 71 s on 8 vCPUs (AMD EPYC).", "vdW-DF2 relaxation (68 atoms): 335 s on 8 vCPUs (AMD EPYC).", "vdW-DF2 single point (68 atoms): 88 s on 8 vCPUs (AMD EPYC).", "RPBE relaxation (68 atoms): 130 s on 8 vCPUs (AMD EPYC).", "RPBE single point (68 atoms): 64 s on 8 vCPUs (AMD EPYC)."]}